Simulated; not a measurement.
{"formula": "AgVO(AsO4)", "space_group": "C2/c", "property": "magnetic ground state among collinear orders", "method": {"name": "r²SCAN+U (U = 1 eV on V)", "program": "dft", "known_error": "On oxides and halides with a U in our tests, it told rightly whether a magnet has a net moment or is an antiferromagnet in 158 of 184, missed measured ordered moments by 0.3 μB on average, and gave an order to 10 of 11 that really have none. Its competing phases and elements may have used one too. Put on one zero, their energies agreed within 0.13 meV per atom in nine of ten, but about one magnetic run in fifty ended in another state."}, "notes": ["The moments are spins alone, and a site's is that within a sphere whose radius is about 0.4 of its atom's shortest bond.", "A label such as O1 counts that element's sites, in the structure's order.", "A U can give moments to a compound with one d electron that really has none, as it does the metal SrVO₃, and VO₂, whose ions really pair."], "caution": "Some of these results are doubtful; see the notes after them.", "values": {"magnetic_order": "antiferromagnetic", "kind_of_order_is_decided_in_this_method": false, "net_moment_μB_per_formula_unit": 0.0, "site_moments_μB": {"V": [0.84, -0.84], "O1": [0.11, -0.11]}, "list_of_orders": [{"order": "the ground state's order (spins opposed in none of the V–V pairs at 3.51 Å and all at 5.57 Å)", "energy_meV_per_magnetic_atom": -0.8}, {"order": "spins opposed in none of the V–V pairs at 3.51 Å and half at 5.57 Å", "energy_meV_per_magnetic_atom": -0.4}, {"order": "parallel spins", "energy_meV_per_magnetic_atom": 0}, {"order": "spins opposed in half of the V–V pairs at 3.51 Å and all at 5.57 Å", "energy_meV_per_magnetic_atom": 3.4}, {"order": "spins opposed in all of the V–V pairs at 3.51 Å and all at 5.57 Å", "energy_meV_per_magnetic_atom": 6.4}]}, "structure": {"cell": {"a": 6.691, "b": 8.902, "c": 7.015, "beta": 113.73}, "sites": [["Ag", "4e", 0, 0.3289, 0.25], ["V", "4a", 0, 0, 0], ["As", "4e", 0, 0.6864, 0.25], ["O", "4e", 0, 0.0547, 0.25], ["O", "8f", 0.1081, 0.2047, 0.6161], ["O", "8f", 0.1913, 0.4282, 0.9176]], "relaxed_in": "r²SCAN+U (U = 1 eV on V)", "starting_structure": "a calculated one from the Alexandria database"}, "ground_state": {"method": "r²SCAN+U", "program": "dft", "energy_above_hull_meV_per_atom": 14}, "notes_on_the_results": {"notes": ["By their coarse meshes of k-points, the list's energies can be several meV off.", "The crystal lies 14 meV per atom above another structure of this formula, one built by analogy with a form of NaVAsO₅, in space group P2_1/c.", "The magnetic order is undecided, since the lowest states are too close to rank with confidence. One of them has a net moment of 1.0 μB per formula unit, and the values are for another. Spins are parallel out to 3.51 Å, and opposed in all of the V–V pairs at 5.57 Å and in all at 5.82 Å. The spins form alternating (010) layers, 4.5 Å apart. The pairs that O bridges at over 140° are V–O–V at 3.51 Å (149°), all parallel.", "This is the lowest state found from ten collinear starts. The list's distances and energies, per V, are from rougher runs with fewer k-points, on the structure relaxed from parallel spins. With the full k-points, and relaxed only where that promised a gain, this state lies 0.8 meV per V below parallel spins. Relaxing this order promised next to no gain, so its structure is the one to which the parallel start relaxed. In the rougher runs, an opposed order at −0.4 meV per V has a gap in r²SCAN+U that is 0.05 eV wider than parallel spins'. The list leaves out further states, from +4.2 up.", "The electrons with a U may settle in several states, and this is the lowest that a search found in this cell."]}}